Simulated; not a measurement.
{"material": "amorphous SiO₂/largely crystalline HfO₂ with an oxide layer of 50% Ge and 50% La", "family": "dipole layers between amorphous silica and largely crystalline hafnia", "design": {"dopant": "Ge", "codopant": "La", "share": 50}, "added_cations_1e14_per_cm2": {"Ge": 3.63, "La": 3.63}, "method": "Learned potentials made this structure. NEP89 quenched the two films, and PET-MAD relaxed them, and then, with every mass set to 25 u, melted the middle of the stack at 5000 K, held it at 3200 K for 4.5 ps, cooled it to 1400 K in 9 ps and then to 100 K, and relaxed it. r²SCAN at 500 eV (PAW, Γ point, dipole correction) then relaxed it for up to 12 steps, towards 0.12 eV/Å. Atoms tagged 0 stayed where the potentials put them, and those tagged 2 moved as one body. The undoped stacks' and crystalline oxides' values were calculated beforehand in the DFT code, with the same PAW files. A threshold shift is the vacuum step of a blank, which is the same stack with a layer of HfO₂, less this stack's.", "check_against_measurements": "This method missed its check: for six elements, differences between mean shifts were 0.32 V off, where 0.25 was allowed and predicting no change gives 0.44. That supports a large change's direction, and not its size. The other quantities are unchecked. No measured shift was compared for Ge.", "limits": "There is no silicon channel, gate metal or fixed charge, and the layer was put at the interface by hand. The potentials have no explicit long-range electrostatics. PET-MAD's energies favour large dipoles more than r²SCAN's do, so it probably exaggerates differences between layers. The slab's free faces can set its gap. The melt's height is fixed by an assumed volume for each oxide, which the added thickness mostly repeats.", "note": "This is one small glass. Its step scatters from glass to glass by 0.6 to 1.2 V, depending on the layer, so only the mean of many is a prediction. A state's shares are as the DFT code divides it among the atoms, and another division would give other shares.", "zero_of_the_shifts": "The blank only adds HfO₂ to HfO₂, which should shift nothing, yet its vacuum step lies 0.26 ± 0.05 V from that of the stack with no layer, for an unknown cause. So the zero of these shifts is unsure by about that much, and those from the blank were mostly more negative than the measured ones.", "threshold_shift_of_all_cells_V": {"mean": -0.325, "standard_error": 0.071, "cells": 128, "mean_from_the_stack_with_no_layer": -0.06}, "r2SCAN": {"vacuum_step_hafnia_less_silica_eV": -2.594, "slab_gap_eV": 3.795, "highest_filled_state_shares": {"Si": 0.02, "O": 0.93, "Hf": 0.0, "La": 0.04, "Ge": 0.0}, "lowest_empty_state_shares": {"Si": 0.01, "O": 0.46, "Hf": 0.43, "La": 0.02, "Ge": 0.08}, "threshold_shift_V": 0.661, "largest_force_left_eV_per_angstrom": 1.444, "dopants": {"Ge": {"effective_coordination_number": 4.34, "oxygen_bond_angstrom": 1.796, "share_of_its_oxygens_on_Si": 0.25, "share_of_its_oxygens_on_Hf": 0.62}, "La": {"effective_coordination_number": 4.52, "oxygen_bond_angstrom": 2.373, "share_of_its_oxygens_on_Si": 0.56, "share_of_its_oxygens_on_Hf": 0.33}}, "Si_O_Si_bridges": 42, "oxygens_on_one_Si": 12, "O_O_bonds": 0}, "structure_from_the_learned_potentials": {"cell_angstrom": [10.5, 10.5, 29.0], "elements": "Si O O O O Si Si O O O Si O Si O O Si Si O Si Si O O O O O O O Si O O Si O O O O O O O Si O Si Si O O Si O Si O O O O Si O O O O Si O O O Si O O Si O O Si O O Si Si Si O Hf Hf O O O O O O O O Hf O Hf O O O O O Hf O Hf O Hf O O O O O Hf Hf O O Hf Hf O O O O O Hf Hf O O O O Hf Hf O O O O Hf Hf O O O O Hf Hf O O Hf Hf O Hf Hf O O O Hf O La O O O O Ge O O O O Ge O O O Ge O La Ge La O La O", "tags": "0000010110110111001010101011001011000011011001010110110111100001101001002212221211111122212121211221211122121112221111221221121112222221122122111111111111111111111111", "positions_angstrom": [[2.89, 8.423, 5.77], [7.888, 6.806, 6.118], [8.286, 2.009, 7.096], [9.665, 8.575, 5.622], [4.387, 8.602, 5.194], [0.802, 1.173, 14.823], [6.776, 9.222, 8.651], [4.457, 3.087, 10.164], [10.49, 4.631, 12.403], [8.072, 8.752, 7.787], [9.843, 10.42, 12.498], [9.402, 6.554, 10.848], [1.938, 3.24, 6.837], [7.411, 10.449, 9.42], [4.593, 6.417, 11.126], [8.467, 5.639, 9.844], [1.843, 8.073, 8.311], [3.144, 2.26, 6.357], [6.002, 7.096, 10.767], [1.388, 6.0, 6.311], [6.729, 2.062, 10.418], [4.971, 0.527, 5.604], [0.282, 9.34, 11.747], [1.742, 9.541, 5.412], [8.616, 4.162, 10.469], [8.966, 5.626, 8.306], [6.935, 6.04, 9.944], [9.593, 3.534, 11.574], [0.643, 9.047, 7.769], [0.4, 2.81, 6.532], [1.05, 2.287, 9.403], [2.182, 4.626, 6.074], [2.762, 8.85, 12.523], [8.618, 2.933, 12.742], [7.006, 9.18, 5.359], [5.868, 2.868, 6.049], [1.496, 6.551, 7.843], [10.315, 5.756, 6.014], [1.617, 8.404, 11.515], [5.982, 8.341, 9.731], [8.16, 8.385, 6.193], [7.407, 0.662, 10.842], [8.932, 0.64, 11.377], [10.125, 0.452, 6.142], [8.85, 5.644, 6.682], [4.138, 1.103, 12.004], [0.329, 9.528, 6.232], [1.967, 8.268, 9.916], [4.987, 1.571, 8.108], [0.191, 2.777, 10.679], [1.191, 6.894, 12.069], [9.874, 1.693, 7.114], [2.3, 1.55, 10.144], [6.514, 0.012, 12.003], [2.157, 7.042, 5.334], [5.108, 10.204, 14.153], [5.412, 0.725, 12.962], [2.873, 3.427, 12.132], [6.741, 7.542, 12.133], [5.635, 9.435, 7.524], [4.702, 1.822, 6.515], [6.578, 3.609, 8.41], [3.113, 8.473, 7.386], [10.211, 6.248, 12.232], [0.21, 1.058, 13.285], [1.97, 3.516, 8.421], [3.403, 2.282, 11.149], [10.328, 1.296, 8.598], [8.047, 4.34, 6.218], [5.68, 2.556, 9.265], [7.188, 3.207, 6.94], [5.518, 9.542, 5.911], [3.551, 2.131, 21.978], [0.05, 0.661, 23.371], [1.699, 7.515, 18.285], [7.046, 2.131, 21.983], [5.295, 4.618, 23.748], [5.301, 7.06, 23.799], [7.051, 8.314, 18.259], [5.302, 9.868, 23.744], [0.4, 10.148, 15.426], [1.849, 0.756, 20.032], [0.159, 6.066, 17.706], [3.608, 10.115, 19.602], [8.66, 8.255, 15.952], [10.454, 4.811, 19.571], [0.047, 4.659, 21.791], [0.045, 7.382, 21.986], [0.055, 9.91, 21.787], [3.441, 1.023, 18.032], [1.803, 9.865, 23.742], [5.255, 7.33, 18.565], [3.548, 4.66, 21.792], [3.439, 4.889, 19.68], [0.048, 2.134, 21.985], [7.14, 4.644, 19.69], [1.77, 8.769, 20.003], [3.548, 7.38, 21.988], [8.796, 4.618, 23.747], [5.34, 3.436, 19.922], [7.052, 7.378, 21.98], [1.772, 2.142, 18.607], [9.176, 1.854, 17.493], [1.753, 6.026, 19.72], [1.802, 1.807, 23.794], [3.551, 0.661, 23.369], [5.013, 2.377, 18.159], [8.794, 7.063, 23.806], [5.597, 0.657, 19.215], [8.607, 0.673, 19.116], [8.83, 3.605, 20.227], [3.554, 9.905, 21.788], [7.049, 5.912, 23.375], [8.797, 3.248, 22.273], [0.342, 0.806, 18.01], [2.377, 1.15, 14.907], [8.684, 5.998, 19.415], [0.076, 3.395, 18.116], [7.047, 0.663, 23.374], [8.798, 8.498, 22.271], [5.299, 8.755, 20.146], [1.796, 4.615, 23.747], [8.802, 9.871, 23.739], [5.138, 6.04, 20.027], [7.141, 9.86, 19.668], [1.798, 8.496, 22.271], [3.632, 8.627, 18.235], [0.035, 2.347, 15.669], [9.482, 6.525, 13.655], [5.296, 1.812, 23.801], [5.297, 3.25, 22.273], [5.301, 8.496, 22.272], [1.792, 7.057, 23.8], [7.049, 9.908, 21.79], [0.044, 5.911, 23.376], [8.867, 7.222, 17.743], [1.733, 3.519, 20.162], [1.799, 3.249, 22.271], [3.545, 5.91, 23.378], [6.399, 5.59, 17.913], [8.796, 1.811, 23.8], [7.049, 4.656, 21.792], [0.019, 10.024, 19.634], [3.326, 3.504, 18.216], [3.894, 5.245, 12.839], [8.861, 9.682, 13.624], [5.536, 3.402, 16.522], [7.602, 3.264, 18.038], [2.076, 7.639, 16.246], [3.209, 6.29, 15.983], [8.302, 5.708, 16.329], [10.43, 8.566, 18.163], [5.994, 2.142, 13.551], [4.586, 6.871, 15.089], [7.199, 3.364, 13.711], [8.86, 8.84, 20.208], [3.579, 6.125, 17.795], [7.986, 3.446, 15.333], [9.178, 9.795, 15.367], [6.396, 4.9, 13.566], [7.187, 7.191, 14.159], [7.047, 4.35, 16.649], [10.413, 4.775, 15.347], [2.288, 5.101, 15.112], [3.073, 9.465, 14.672], [8.362, 0.559, 16.24]]}, "structure_after_r2SCAN": {"cell_angstrom": [10.5, 10.5, 29.0], "elements": "Si O O O O Si Si O O O Si O Si O O Si Si O Si Si O O O O O O O Si O O Si O O O O O O O Si O Si Si O O Si O Si O O O O Si O O O O Si O O O Si O O Si O O Si O O Si Si Si O Hf Hf O O O O O O O O Hf O Hf O O O O O Hf O Hf O Hf O O O O O Hf Hf O O Hf Hf O O O O O Hf Hf O O O O Hf Hf O O O O Hf Hf O O O O Hf Hf O O Hf Hf O Hf Hf O O O Hf O La O O O O Ge O O O O Ge O O O Ge O La Ge La O La O", "tags": "0000010110110111001010101011001011000011011001010110110111100001101001002212221211111122212121211221211122121112221111221221121112222221122122111111111111111111111111", "positions_angstrom": [[2.89, 8.423, 5.77], [7.888, 6.806, 6.118], [8.286, 2.009, 7.096], [9.665, 8.575, 5.622], [4.387, 8.602, 5.194], [1.029, 1.734, 14.364], [6.776, 9.222, 8.651], [4.392, 3.102, 10.133], [10.491, 4.928, 12.279], [8.072, 8.752, 7.787], [10.086, 10.78, 12.118], [9.331, 6.757, 10.691], [1.938, 3.24, 6.837], [7.399, 10.472, 9.396], [4.703, 6.406, 11.377], [8.396, 5.754, 9.799], [1.843, 8.073, 8.311], [3.144, 2.26, 6.357], [5.995, 7.171, 10.784], [1.388, 6.0, 6.311], [6.681, 2.128, 10.378], [4.971, 0.527, 5.604], [0.526, 9.785, 11.289], [1.742, 9.541, 5.412], [8.475, 4.337, 10.58], [8.966, 5.626, 8.306], [6.861, 6.141, 9.856], [9.66, 3.754, 11.502], [0.643, 9.047, 7.769], [0.4, 2.81, 6.532], [1.039, 2.333, 9.337], [2.182, 4.626, 6.074], [2.835, 9.096, 12.45], [8.799, 3.046, 12.729], [7.006, 9.18, 5.359], [5.868, 2.868, 6.049], [1.496, 6.551, 7.843], [10.315, 5.756, 6.014], [1.716, 8.645, 11.415], [5.894, 8.412, 9.738], [8.16, 8.385, 6.193], [7.479, 0.793, 10.742], [9.029, 0.971, 11.11], [10.125, 0.452, 6.142], [8.85, 5.644, 6.682], [4.206, 1.144, 11.918], [0.329, 9.528, 6.232], [2.137, 8.284, 9.875], [4.987, 1.571, 8.108], [0.201, 3.092, 10.484], [1.044, 7.283, 12.031], [9.874, 1.693, 7.114], [2.215, 1.505, 10.115], [6.704, 0.258, 12.05], [2.157, 7.042, 5.334], [5.285, 10.518, 14.148], [5.516, 0.959, 12.886], [2.724, 3.341, 12.031], [6.864, 7.736, 12.015], [5.635, 9.435, 7.524], [4.702, 1.822, 6.515], [6.578, 3.609, 8.41], [3.113, 8.473, 7.386], [10.133, 6.542, 12.078], [0.431, 1.464, 12.851], [1.97, 3.516, 8.421], [3.339, 2.236, 11.064], [10.328, 1.296, 8.598], [8.047, 4.34, 6.218], [5.632, 2.593, 9.233], [7.188, 3.207, 6.94], [5.518, 9.542, 5.911], [3.276, 2.602, 21.294], [-0.225, 1.131, 22.687], [1.505, 7.989, 17.767], [6.771, 2.601, 21.298], [5.02, 5.089, 23.064], [5.026, 7.53, 23.115], [6.768, 8.807, 17.523], [5.027, 10.338, 23.06], [0.626, 10.734, 15.085], [1.6, 1.261, 19.306], [-0.075, 6.645, 17.272], [3.361, 10.627, 18.913], [8.782, 8.763, 15.543], [10.179, 5.315, 18.974], [-0.228, 5.129, 21.107], [-0.23, 7.852, 21.302], [-0.22, 10.38, 21.103], [3.212, 1.543, 17.374], [1.528, 10.335, 23.058], [4.984, 7.806, 17.757], [3.273, 5.13, 21.108], [3.22, 5.373, 19.044], [-0.227, 2.604, 21.301], [6.806, 5.128, 19.017], [1.567, 9.274, 19.408], [3.273, 7.85, 21.304], [8.521, 5.089, 23.062], [4.986, 3.927, 19.331], [6.778, 7.848, 21.295], [1.532, 2.671, 17.857], [8.815, 2.456, 16.93], [1.502, 6.52, 19.225], [1.527, 2.277, 23.11], [3.276, 1.131, 22.685], [4.814, 2.901, 17.482], [8.519, 7.533, 23.122], [5.351, 1.147, 18.534], [8.3, 1.142, 18.502], [8.564, 4.052, 19.542], [3.279, 10.375, 21.103], [6.774, 6.382, 22.691], [8.522, 3.719, 21.589], [-0.002, 1.423, 17.437], [2.606, 1.68, 14.461], [8.365, 6.462, 18.853], [-0.246, 3.998, 17.417], [6.772, 1.133, 22.689], [8.523, 8.969, 21.586], [5.012, 9.241, 19.441], [1.521, 5.085, 23.063], [8.527, 10.342, 23.054], [4.902, 6.568, 19.338], [6.83, 10.326, 18.983], [1.523, 8.966, 21.586], [3.34, 9.192, 17.495], [0.318, 2.945, 15.159], [9.408, 6.798, 13.5], [5.021, 2.282, 23.117], [5.022, 3.721, 21.589], [5.026, 8.967, 21.588], [1.517, 7.527, 23.116], [6.774, 10.378, 21.106], [-0.231, 6.381, 22.692], [8.697, 7.879, 17.401], [1.452, 3.976, 19.458], [1.524, 3.719, 21.587], [3.27, 6.38, 22.694], [5.946, 5.951, 17.249], [8.521, 2.282, 23.116], [6.774, 5.126, 21.107], [-0.23, 10.603, 18.975], [3.108, 4.04, 17.508], [4.158, 4.787, 12.847], [9.206, 9.969, 13.246], [5.325, 3.748, 15.736], [7.044, 3.678, 17.526], [1.79, 7.952, 15.627], [3.132, 6.815, 15.518], [8.089, 6.228, 15.968], [10.323, 9.178, 17.558], [5.941, 2.555, 13.267], [4.692, 7.575, 15.379], [7.402, 3.48, 13.645], [8.591, 9.22, 19.435], [3.188, 6.626, 17.338], [8.127, 3.666, 15.289], [9.437, 10.259, 14.964], [6.658, 5.09, 13.839], [7.224, 7.706, 14.007], [6.746, 4.896, 15.963], [10.379, 5.332, 15.093], [2.576, 5.483, 14.598], [3.079, 9.936, 14.525], [8.435, 1.038, 15.585]]}, "run_times": ["melt and quench of 2 cells with the learned potential PET-MAD, 64 runs (166 atoms): 2,904 to 7,029 s each on 4 vCPUs (AMD EPYC, Intel Xeon).", "r²SCAN relaxation, 128 runs (166 atoms): 100 to 1,535 s each on 16 vCPUs (AMD EPYC, Intel Xeon).", "HSE06 single point, 4 runs (166 atoms): 404 to 807 s each on 16 vCPUs (AMD EPYC, Intel Xeon)."]}